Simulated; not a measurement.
{"formula": "Y2Cu3Al9", "space_group": "C2/c", "property": "relaxed structure and formation energy", "method": {"name": "r²SCAN", "program": "dft", "known_error": "On alloys and other crystals with few anions or none in our tests, it missed measured formation enthalpies by 0.05 eV per atom and volumes by 1.5% on average. Its competing phases and elements may have used any of our builds. Put on one zero, their energies agreed within 0.13 meV per atom in nine of ten, but about one magnetic run in fifty ended in another state."}, "notes": ["A learned potential took the relaxation's first steps, and DFT finished it. No distortion of lower symmetry was looked for, except any that an order of spins or orbitals brings, so the crystal may be unstable against one.", "The hull is built from a list of measured and predicted phases of these elements, in the same method. Most of those were relaxed by a learned potential and then loosely by DFT, which in a few left the potential's cell as it was.", "In our tests the cohesive energies of 22 transition metals missed by 0.4 eV per atom on average, and a compound carries its elements' errors in proportion.", "The states at the Fermi level are averaged over about 0.1 eV.", "A label such as Cu1 counts that element's sites, in the structure's order.", "The formation energy is relative to hcp Y (ferromagnetic in r²SCAN, unlike the real metal; the moments lower that metal by about 40 meV per Y atom), fcc Cu and fcc Al.", "Our list of phases has no other structure of this formula, so none was compared."], "values": {"formation_energy_eV_per_atom": -0.309, "energy_above_hull_meV_per_atom": 90, "cohesive_energy_eV_per_atom": 4.04, "band_gap_eV": 0.0, "states_at_fermi_level_per_eV_per_atom": 0.34, "unenhanced_sommerfeld_coefficient_mJ_per_K2_per_mol_of_atoms": 0.8, "density_g_per_cm3": 4.34, "volume_Å3_per_atom": 16.69, "magnetic_order": "none", "dimensions_of_bonding": 3, "is_polar": false, "nearest_neighbours_Å": {"Cu–Al": 2.53, "Y–Al": 3.04}, "neighbours": {"Y": "11 Al at 3.04 to 3.13 Å and 6 Cu at 3.41 to 3.49 Å", "Cu1": "8 Al at 2.56 to 2.59 Å", "Cu2": "8 Al at 2.53 to 2.60 Å and 4 Y at 3.41 to 3.49 Å", "Al1 and Al4": "2 Cu at 2.58 to 2.60 Å, 6 Al at 2.69 to 2.94 Å and 2 Y at 3.07 to 3.10 Å", "Al2 and Al5": "3 Cu at 2.53 to 2.60 Å, 5 Al at 2.74 to 2.85 Å and 3 Y at 3.04 to 3.09 Å", "Al3": "3 Cu (1 at 2.56, 1 at 2.58 and 1 at 2.59 Å), 5 Al at 2.67 to 2.94 Å and 2 Y at 3.11 and 3.13 Å"}, "lowest_mixture_of_other_formulas": [{"formula": "YAl3", "space_group": "P6_3/mmc", "share_of_atoms": 0.381, "formation_energy_eV_per_atom": -0.468, "structure_is_from": "the Materials Project"}, {"formula": "YCu4Al8", "space_group": "I4/mmm", "share_of_atoms": 0.309, "formation_energy_eV_per_atom": -0.339, "structure_is_from": "the Materials Project"}, {"formula": "YCu5Al7", "space_group": "Imm2", "share_of_atoms": 0.309, "formation_energy_eV_per_atom": -0.376, "structure_is_from": "the Materials Project"}], "energy_above_that_mixture_meV_per_atom": 90}, "structure": {"cell": {"a": 13.032, "b": 7.475, "c": 10.602, "beta": 115.2}, "sites": [["Y", "8f", 0.169, 0.0835, 0.2497], ["Cu", "4c", 0.25, 0.25, 0], ["Cu", "8f", 0.0857, 0.2433, 0.5016], ["Al", "4e", 0, 0.3721, 0.25], ["Al", "8f", 0.0609, 0.0828, 0.9315], ["Al", "8f", 0.0999, 0.4157, 0.0505], ["Al", "8f", 0.1024, 0.3144, 0.748], ["Al", "8f", 0.2263, 0.4171, 0.4331]], "relaxed_in": "r²SCAN", "before_relaxation": {"source": "a calculated one from the Alexandria database", "space_group": "C2/c", "cell": {"a": 13.088, "b": 7.488, "c": 10.749, "beta": 114.67}, "sites": [["Y", "8f", 0.1683, 0.083, 0.2489], ["Cu", "4c", 0.25, 0.25, 0], ["Cu", "8f", 0.0855, 0.2449, 0.5025], ["Al", "4e", 0, 0.3709, 0.25], ["Al", "8f", 0.0613, 0.0831, 0.9319], ["Al", "8f", 0.1017, 0.4164, 0.0565], ["Al", "8f", 0.1029, 0.3136, 0.7491], ["Al", "8f", 0.2268, 0.4163, 0.4341]]}}, "notes_on_the_results": {"notes": ["No lower state came from starting with parallel or opposed spins."]}, "run_times": {"relaxation_and_ground_state": ["The learned potential PET-MAD, first guess at the structure, which DFT may not use (28 atoms): 15 s on 4 vCPUs (AMD EPYC).", "r²SCAN single point (28 atoms, 18 k-points, spin-polarised): 44 s on 4 vCPUs (Intel Xeon).", "r²SCAN single point, 10 runs: from 9 s (28 atoms, 72 k-points, light settings) to 54 s (28 atoms, 72 k-points, spin-polarised, light settings) on 16 vCPUs, summing to 4.9 min.", "r²SCAN relaxation (28 atoms, 100 k-points, 7 steps): 39 s on 16 vCPUs (Intel Xeon).", "r²SCAN single point with band energies (28 atoms, 108 k-points, bands at 154 k-points): 64 s on 16 vCPUs (Intel Xeon).", "Together these used 1.8 vCPU-hours."]}}